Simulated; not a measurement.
{"formula": "Ca3Pd2", "space_group": "R-3", "property": "lattice thermal conductivity", "of": {"temperature_K": 600}, "method": {"name": "the phonons' Boltzmann equation with three-phonon, four-phonon and isotope scattering but none by electrons, and wave-like tunnelling between branches, on forces from r²SCAN", "program": "The DFT code, phono3py 4.13 and FourPhonon 1.3, with our own scripts for the force constants", "known_error": "In our test on six metals, against the lattice's part in published calculations that have the electrons' scattering, three came within 15% and three were about 2 to 4 times too high, and four carbides and nitrides that we checked for their high values were 4 to 9 times too high."}, "notes": ["The conductivity is a mean over directions, for the perfect lattice as it is at 0 K, whether or not that survives to this temperature.", "The force constants were fitted to the forces in 92 randomly displaced supercells, without the long-range forces of Born charges, which need a gap.", "In r²SCAN the crystal has no gap, or one of under 0.1 eV. Heat that electrons carry, which is most of a good metal's, is left out, and so is their scattering of phonons. In our test, InAs, InSb and black phosphorus, whose calculated gaps are under 0.1 eV, came within 13% of their measured conductivities. Cu, TiC and θ-TaN came within 15% of the lattice's part in published calculations that have that scattering, but W was 4 times as high. Al was about 2 to 3.5 times as high as published even without it.", "The strongest bonds set the cubic forces' share, which says little of a loosely held atom.", "The carriers' medians are weighted by the heat that each mode carries, and that of the free path needn't be the product of the other two. These medians follow whichever modes still carry the heat, so more scattering can raise them.", "Branches are counted from the lowest at each wavevector.", "The phonons' mesh has 441 wavevectors, and a listed mode's share of the heat is that of all its equivalent wavevectors together. The modes nearest Γ also stand for the longer waves that the mesh misses, so their shares, and those of the lowest frequencies, depend on the mesh.", "Tunnelling between branches is in the conductivity, and is left out of the shares of the heat and of the medians. Tunnelling isn't calculated again for any figure in grains, with one isotope or without four-phonon scattering.", "The grains' walls are taken to scatter every phonon.", "The heat capacity and the diffusivity too are the vibrations' alone.", "The supercells' electrons are smeared by 0.2 eV, which weakens any anomaly that comes from the Fermi surface.", "Wavevectors q are in the reciprocal axes of the conventional cell."], "caution": "Some of these results are doubtful; see the notes after them.", "values": {"conductivity_W_per_m_K": 0.7, "conductivity_by_axis_W_per_m_K": {"a": 0.69, "b": 0.69, "c": 0.73}, "isotopically_pure_conductivity_W_per_m_K": 0.7, "conductivity_in_100_nm_grains_W_per_m_K": 0.61, "lattice_thermal_diffusivity_mm2_per_s": 0.44, "isochoric_heat_capacity_MJ_per_m3_K": 1.59, "heat_carriers": {"median_free_path_nm": 13, "median_speed_km_per_s": 2.0, "median_lifetime_ps": 6.4, "percent_of_heat_capacity_that_carries_half_the_heat": 0.53}, "frequency_below_which_heat_is_carried_cm-1": {"50%": 33, "90%": 86}, "percent_of_heat_by_frequency_cm-1": {"0 to 20": 18, "20 to 40": 52, "40 to 60": 16, "60 to 80": 3, "80 to 100": 2, "100 to 120": 0, "120 to 140": 2, "140 to 160": 3, "over 160": 4}, "percent_of_heat_by_branch": {"1": 30, "2": 29, "3": 26, "4": 1, "5": 1, "6": 1, "7 to 45": 12}, "modes_that_carry_the_most_heat": [{"branch": 3, "at": "q = (1/7, 0, 0)", "equivalent_wavevectors": 6, "frequency_cm-1": 24, "speed_km_per_s": 3.6, "lifetime_ps": 11, "percent_of_heat": 7.2}, {"branch": 1, "at": "q = (1/7, 0, 0)", "equivalent_wavevectors": 6, "frequency_cm-1": 12, "speed_km_per_s": 2.0, "lifetime_ps": 26, "percent_of_heat": 5.2}, {"branch": 2, "at": "q = (1/7, 0, 0)", "equivalent_wavevectors": 6, "frequency_cm-1": 14, "speed_km_per_s": 2.2, "lifetime_ps": 19, "percent_of_heat": 4.6}, {"branch": 3, "at": "q = (1/7, 0, 1/3)", "equivalent_wavevectors": 6, "frequency_cm-1": 34, "speed_km_per_s": 3.4, "lifetime_ps": 8.0, "percent_of_heat": 4.3}, {"branch": 3, "at": "q = (0, 1/7, 1/3)", "equivalent_wavevectors": 6, "frequency_cm-1": 35, "speed_km_per_s": 3.3, "lifetime_ps": 8.1, "percent_of_heat": 4.2}, {"branch": 3, "at": "q = (0, 0, 1/3)", "equivalent_wavevectors": 2, "frequency_cm-1": 27, "speed_km_per_s": 3.9, "lifetime_ps": 10, "percent_of_heat": 3.2}, {"branch": 2, "at": "q = (1/7, 0, 1/3)", "equivalent_wavevectors": 6, "frequency_cm-1": 20, "speed_km_per_s": 2.1, "lifetime_ps": 12, "percent_of_heat": 2.5}, {"branch": 1, "at": "q = (0, 1/7, 1/3)", "equivalent_wavevectors": 6, "frequency_cm-1": 17, "speed_km_per_s": 1.9, "lifetime_ps": 14, "percent_of_heat": 2.3}], "heat_capacity_weighted_anharmonic_linewidth_percent_of_frequency": 5.9, "cubic_forces_at_classical_thermal_displacements_percent_of_harmonic": 27, "four_phonon_percent_of_heat_carrying_phonons_scattering": 11, "tunnelling_percent_of_conductivity": 29}, "structure": {"cell": {"a": 8.92, "c": 16.885}, "sites": [["Ca", "3a", 0, 0, 0], ["Ca", "6c", 0, 0, 0.2036], ["Ca", "18f", 0.0118, 0.2616, 0.5933], ["Pd", "18f", 0.0212, 0.6094, 0.5657]], "relaxed_in": "r²SCAN", "starting_structure": "a calculated one from the Materials Project"}, "ground_state": {"method": "r²SCAN", "program": "dft", "energy_above_hull_meV_per_atom": 0, "magnetic_order": "none"}, "notes_on_the_results": {"notes": ["The conductivity would be 10% higher without four-phonon scattering, and unchanged in the relaxation-time approximation.", "Our own correction for the longest sound waves, which phono3py's mesh samples poorly, gives 12% of the conductivity.", "At 600 K its phonons are strongly damped. Heat then also shifts their frequencies, which is left out, and can change the value by a third or more.", "A separate calculation of its harmonic spectrum, by frozen waves, found no imaginary mode at its own wavevectors."]}, "run_times": {"this_property": ["Drawing of randomly displaced supercells: 1 s on 4 vCPUs (Intel Xeon).", "r²SCAN single point, 96 runs: from 40 s (45 atoms, 18 k-points) to 8.7 min (75 atoms, 24 k-points) on 16 vCPUs, summing to 3.9 h.", "phono3py and FourPhonon, phonon Boltzmann transport with three-phonon scattering and randomly sampled four-phonon processes, after a fit of force constants to given forces (15 atoms, 441 three-phonon q-points): 4.2 min on 16 vCPUs (Intel Xeon).", "Together these used 63 vCPU-hours."]}}